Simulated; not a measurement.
{"formula": "Bi(SH)S", "space_group": "Pnma", "property": "refractive index and optical absorption", "method": {"name": "r²SCAN with spin–orbit coupling, by independent particles, with the shift that would give HSE06's gap without the coupling, and without excitons, local fields or phonons", "program": "dft", "known_error": "In our tests it missed 15 measured gaps of compounds of Tl, Pb or Bi by 0.4 eV on average, mostly too low, and eight refractive indices were 4% too high."}, "notes": ["Each transition is smeared by 0.1 eV, which limits how well an onset is placed.", "Local fields would lower the index and the absorption most for light polarised perpendicular to its chains.", "The remaining notes are on the crystal's structure and ground state.", "Without spin–orbit coupling, the gap in r²SCAN+rVV10 of a compound of Pb, Bi or Po can be far wider than the real one, as it is in PbTe and Bi₂Te₃.", "With spin–orbit coupling a gap in r²SCAN+rVV10 is usually too narrow, so it needn't be nearer the real one than the gap without."], "caution": "Some of these results are doubtful; see the notes after them.", "values": {"refractive_index_at_long_wavelengths": 3.03, "electronic_permittivity": 9.2, "refractive_index_at_589_nm": 3.73, "refractive_index_at_589_nm_by_polarisation": {"along a": 3.34, "along b": 4.14, "along c": 3.66}, "birefringence_at_long_wavelengths": 0.419, "birefringence_at_589_nm": 0.803, "abbe_number": null, "onset_of_direct_absorption_at_1_per_μm_eV": 2.07, "onset_above_band_gap_eV": 0.4, "onset_of_direct_absorption_at_10_per_μm_eV": 2.4, "direct_absorption_at_589_nm_per_μm": 1.5, "efficiency_of_an_ideal_solar_cell_0.5_μm_thick_by_direct_absorption_percent": 16.3}, "structure": {"cell": {"a": 7.361, "b": 4.002, "c": 11.406}, "sites": [["Bi", "4c", 0.1251, 0.25, 0.128], ["H", "4c", 0.422, 0.25, 0.858], ["S", "4c", 0.0479, 0.25, 0.7281], ["S", "4c", 0.3005, 0.25, 0.4652]], "relaxed_in": "r²SCAN+rVV10", "starting_structure": "a guess, made by putting other elements into another crystal's structure, and relaxing or resizing it with learned potentials"}, "ground_state": {"method": "r²SCAN+rVV10", "program": "dft", "energy_above_hull_meV_per_atom": 0, "magnetic_order": "none"}, "notes_on_the_results": {"notes": ["Every transition is moved up by 0.40 eV, which without the coupling would make the least direct gap 2.84 eV, as in HSE06. The coupling narrows r²SCAN's least direct gap by 0.81 eV, to 1.64 eV, which the shift makes 2.03 eV. It narrows r²SCAN's band gap by 0.84 eV, and the same change turns the 2.51 eV in HSE06 into 1.67 eV.", "The polarisations' onsets lie close together: their spread, from where one reaches 1 per μm to where all do, is 0.05 eV.", "Up to 9 eV, the mean ε₂, smoothed by 0.1 eV, has peaks of 9.6 at 2.8 eV, 15 at 3.7 eV and 11 at 5.2 eV.", "Light of 589 nm lies above the direct gap, so the index there is the real part of a complex one, which we haven't tested and which can change fast with the wavelength. The mean index rises by 0.7665 from 656 to 486 nm, for an Abbe number of 3.6, which doesn't count, since the crystal absorbs at or near those wavelengths.", "Sunlight (AM1.5G) offers 23.4 mA/cm² above the band gap of 1.67 eV, of which a film 500 nm thick on a mirror, with no reflection at its front, absorbs 13.0 by direct transitions. With only the radiative loss of a perfect absorber with that gap, a film's efficiency would be 16.3%. With so indirect a gap a real film also absorbs with a phonon's help, as silicon does, and could be far more efficient.", "Without the coupling, by the same functional and shift, absorption would reach 1 per μm at 2.84 eV, which is 0.33 eV above its band gap of 2.51 eV; the index at 589 nm would be 3.25; a film's efficiency would be 5.6%."]}, "run_times": {"this_property": ["r²SCAN single point, 2 runs (16 atoms): 6 s (24 k-points) and 10 s (112 k-points) on 4 vCPUs (AMD EPYC).", "r²SCAN single point with band energies, 3 runs (16 atoms, 24 k-points): from 4 s (bands at 71 k-points) to 10 s (bands at 43 k-points) on 16 vCPUs, summing to 20 s.", "r²SCAN single point with band energies (16 atoms, 24 k-points, bands at 10 k-points): 7 s on 4 vCPUs (AMD EPYC).", "HSE06 single point with band energies (16 atoms, 30 k-points, bands at 8 k-points): 34 s on 16 vCPUs (Intel Xeon).", "r²SCAN+SOC single point with band energies (16 atoms, 24 k-points, with a search for the band edges over many further k-points): 17 s on 16 vCPUs (Intel Xeon).", "r²SCAN+SOC single point with independent-particle optics (16 atoms, 72 k-points, 1,944-point k-mesh for the optics, 240 bands): 15 min on 16 vCPUs (Intel Xeon).", "r²SCAN single point with independent-particle optics (16 atoms, 72 k-points, 1,944-point k-mesh for the optics, 120 bands): 95 s on 16 vCPUs (Intel Xeon).", "r²SCAN single point with independent-particle optics (16 atoms, 48 k-points, 24-point k-mesh for the optics, 120 bands, k·p interpolation between the k-points): 32 s on 4 vCPUs (AMD EPYC).", "Together these used 4.9 vCPU-hours."]}}